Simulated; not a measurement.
{"formula": "La8ZnSi2", "space_group": "C2/m", "property": "Bader charges", "method": {"name": "r²SCAN, with Bader's analysis of the density", "program": "our DFT code", "known_error": "In our tests on over 100 crystals, our DFT code's and VASP's mean charges of an element differed by 0.01 e in the median, and by about 0.3 e at most, in perchlorates, where our DFT code's match a calculation with all the electrons."}, "notes": ["Sites are numbered by element in the order of the structure's list, and are given only where an element's atoms differ by 0.05 e or more.", "A Bader charge is not an oxidation state: in a salt it's usually smaller, and in an alloy it also counts how the atoms share the space.", "Our own script averages the atoms' charges, and gives any maximum of the density on a bond between two like atoms of a non-metal or metalloid to those atoms.", "Electrons between the atoms, as in an electride, count as an atom's unless the density has a maximum there."], "caution": "The crystal's structure or ground state is in some doubt; see the notes after the results.", "values": {"mean_charges_e": {"La": 0.68, "Zn": -1.58, "Si": -1.93}, "charges_of_unlike_sites_e": {"La1": 0.44, "La2": 0.89, "La3": 0.74, "La4": 0.66}, "mean_basin_volumes_Å3": {"La": 29.1, "Zn": 31.5, "Si": 32.5}}, "structure": {"cell": {"a": 18.722, "b": 4.92, "c": 7.602, "beta": 109.69}, "sites": [["La", "4i", 0.0878, 0, 0.4614], ["La", "4i", 0.1648, 0, 0.9636], ["La", "4i", 0.2918, 0, 0.6851], ["La", "4i", 0.4848, 0, 0.2342], ["Zn", "2a", 0, 0, 0], ["Si", "4i", 0.3222, 0, 0.2979]], "relaxed_in": "r²SCAN", "starting_structure": "a calculated one from the Alexandria database"}, "ground_state": {"method": "r²SCAN", "program": "our DFT code", "energy_above_hull_meV_per_atom": 53, "magnetic_order": "ferromagnetic", "kind_of_order_is_decided_in_this_method": false}, "notes_on_the_results": {"notes": ["The remaining notes are on the crystal's structure and ground state.", "The magnetic order is undecided, since the lowest states are too close to rank with confidence. DFT often gives a metal weak moments that the real one lacks, so this one's may not be real."]}, "run_times": {"this_property": ["Our DFT code, r²SCAN single point with Bader charges (11 atoms, 336 k-points, spin-polarised): 98 s on 16 vCPUs (AMD EPYC)."]}}